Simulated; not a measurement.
{"formula": "KZnSb", "space_group": "P6_3/mmc", "property": "spin–orbit splittings at the band edges", "method": {"name": "r²SCAN with spin–orbit coupling", "program": "dft", "known_error": "In our tests on 11 semiconductors with no atom heavier than tellurium, r²SCAN's split-off energies were typically 5% under the measured ones (in Carrier and Wei, arXiv:cond-mat/0403409), while its gaps are usually too narrow, and its spin splittings have had only one test against measurement (Sakano et al., arXiv:1205.3005)."}, "notes": ["The bands, and so the gap, were made self-consistent with spin–orbit coupling, with no atom moved.", "The crystal has an inversion, which with time reversal keeps every level twofold, so no band's spins are split.", "The remaining notes are on the crystal's structure and ground state.", "Without spin–orbit coupling, a narrow gap in r²SCAN+rVV10 of a compound of Sb, Te, Hg or Tl can be too wide as well as too narrow.", "With spin–orbit coupling a gap in r²SCAN+rVV10 is usually too narrow, so it needn't be nearer the real one than the gap without."], "structure": {"cell": {"a": 4.507, "c": 10.37}, "sites": [["K", "2a", 0, 0, 0], ["Zn", "2c", "1/3", "2/3", 0.25], ["Sb", "2d", "1/3", "2/3", 0.75]], "relaxed_in": "r²SCAN+rVV10", "starting_structure": "a measured one from the Crystallography Open Database"}, "values": {"r²SCAN_gap_without_the_coupling_eV": 1.1, "r²SCAN_gap_with_the_coupling_eV": 0.92, "valence_top_at": "Γ", "conduction_bottom_at": "Γ", "valence_spin_splitting_meV": 0, "valence_spin_splitting_coefficient_α_eV_Å": 0, "conduction_spin_splitting_meV": 0, "conduction_spin_splitting_coefficient_α_eV_Å": 0}, "ground_state": {"method": "r²SCAN+rVV10", "program": "dft", "energy_above_hull_meV_per_atom": 0, "magnetic_order": "none"}, "notes_on_the_results": {"notes": ["Without the coupling, neither edge is a threefold level that lies clear of the other bands, so no split-off energy is given."]}, "run_times": {"this_property": ["r²SCAN single point, 2 runs (6 atoms): 6 s (75 k-points) and 10 s (256 k-points) on 4 vCPUs (AMD EPYC).", "r²SCAN single point with band energies, 2 runs (6 atoms, 75 k-points): 6 s (bands at 7 k-points) and 11 s (bands at 45 k-points) on 4 vCPUs (AMD EPYC).", "r²SCAN+SOC single point with band energies (6 atoms, 75 k-points, with a search for the band edges over many further k-points): 7 s on 16 vCPUs (AMD EPYC).", "Together these used 4.1 vCPU-minutes."]}}